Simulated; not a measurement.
{"formula": "BiIn2GaS6", "space_group": "P2_1/m", "property": "point defect", "of": {"defect": "N on S's site", "site": ["S", "2e", 0.4584, 0.25, 0.7336]}, "method": {"name": "r²SCAN+rVV10 supercell at one k-point, searched from several starting structures in PBEsol, corrected for its size, and set against HSE06's band edges", "program": "VASP 6.6.1, with our DFT code for the band edges and the permittivity, and pydefect 0.10.1 for the correction", "known_error": "Twenty-four acceptors' levels were 0.26 eV from measured ones on average, and mostly too deep; formation energies were 0.5 eV off for Schottky and Frenkel pairs, nearly all in halides, and a like calculation of neutral oxygen vacancies was 0.8 eV off."}, "notes": ["N₂ is taken as no richer than at 1000 K and 1 bar, and all else is at 0 K.", "Only the nearest neighbours are listed, so longer bonds may be left out. In such a compound of Bi, HSE06's gap may be too wide as well as too narrow, and the levels' depths err with it. The edges' error also passes into the formation energies of charged states, and of those with a shallow or localised carrier.", "The remaining notes are on the crystal's structure and ground state.", "Without spin–orbit coupling, the gap in r²SCAN+rVV10 of a compound of Pb, Bi or Po can be far wider than the real one, as it is in PbTe and Bi₂Te₃.", "With spin–orbit coupling a gap in r²SCAN+rVV10 is usually too narrow, so it needn't be nearer the real one than the gap without."], "values": {"host_band_gap_eV": 2.72, "stable_charges": [3, -1], "further_charges_may_be_stable": true, "transition_levels": [{"charges": "+3/-1", "above_valence_band_eV": 0.5, "below_conduction_band_eV": 2.22}], "formation_energy_with_fermi_level_at_valence_band_top_eV": {"+3": 1.82, "+1": 2.9, "-1": 3.81}, "formation_energy_with_fermi_level_in_mid_gap_eV": 2.45, "growth_for_these_energies": {"favours_the_defect": "most", "chemical_potentials_from_elements_at_0_K_eV": {"N": -1.03, "S": -0.78}, "in_equilibrium_with": ["N₂ gas at 1000 K and 1 bar", "solid In₂S₃ from the Materials Project", "solid BiGa₂S₄ from the Materials Project", "solid Bi₃In₄S₁₀ from the Materials Project"]}}, "structure": {"cell": {"a": 11.186, "b": 3.8, "c": 12.283, "beta": 116.81}, "sites": [["Bi", "2e", 0.0936, 0.25, 0.388], ["In", "2e", 0.2401, 0.25, 0.7764], ["In", "2e", 0.4498, 0.25, 0.3563], ["Ga", "2e", 0.6666, 0.25, 0.9058], ["S", "2e", 0.0109, 0.25, 0.7803], ["S", "2e", 0.2381, 0.25, 0.1309], ["S", "2e", 0.4584, 0.25, 0.7336], ["S", "2e", 0.6418, 0.25, 0.0769], ["S", "2e", 0.656, 0.25, 0.5688], ["S", "2e", 0.8593, 0.25, 0.396]], "relaxed_in": "r²SCAN+rVV10", "starting_structure": "a calculated one from the Materials Project"}, "ground_state": {"method": "r²SCAN+rVV10", "program": "our DFT code", "energy_above_hull_meV_per_atom": 0, "magnetic_order": "none"}, "notes_on_the_results": {"notes": ["Charges from +3 to −1 were calculated, in a supercell of 60 atoms whose images lie 11.2 Å apart. There, at one mean-value k-point, away from Γ, VASP relaxed 18 defect structures with PBEsol, and then, with r²SCAN+rVV10, the best at each charge that the defect held. A relaxation stops, often at its first step in the second functional, once it is predicted to gain under 4 meV more in the first or 8 meV in the second, and that gain is counted. One that runs out of steps may have up to 50 meV left. The size correction (after Kumagai and Oba) uses a static permittivity of 13 to 25 by axis. Of three sites it is on the one that is lowest at a charge of −1, by 0.26 and 0.91 eV in PBEsol. Its other charges were started only there, and on another site its levels may differ. Of the six sites that S has, only three were calculated.", "Aligned by the mean electrostatic potential, HSE06's valence-band top lies 0.33 eV below r²SCAN+rVV10's, and its conduction-band bottom 0.17 eV above r²SCAN+rVV10's, whose gap is 2.22 eV with the supercell's settings. These values leave out spin–orbit coupling, which narrows the ground state's gap by 0.31 eV. Unless it is said below, a deep level stays put while those edges move, so its depth changes by that edge's shift.", "The level (+3/−1) takes more than one electron at once (negative U), and there the charge +2 lies at most 1.50 eV higher (as −1 with free holes), +1 lies 0.09 eV higher and 0 lies 0.07 eV higher with its hole self-trapped (and its self-interaction taken out).", "At a charge of −1, it has 1 Ga at 1.95 Å and 3 In at 2.22 to 2.26 Å, where S had 1 Ga at 2.34 Å and 3 In at 2.63 to 2.72 Å. At a charge of +3, it has 1 S at 1.63 Å, 1 Ga at 2.01 Å and 1 In at 2.26 Å, where S had 1 Ga at 2.34 Å and 3 In at 2.63 to 2.72 Å (of which 2 In are now 3.59 to 4.56 Å away), and lies 1.9 Å off the site, and two S have formed a bond of 2.16 Å.", "At a charge of +1 it or the atoms near it can rearrange, but the best such structure that was found misses being stable by 0.09 eV where it comes nearest: it has 1 S at 1.71 Å, 1 Ga at 1.97 Å and 1 In at 2.12 Å, where S had 1 Ga at 2.34 Å and 3 In at 2.63 to 2.72 Å (of which 2 In are now 3.52 to 4.37 Å away), and lies 1.7 Å off the site, and one Ga atom has moved 0.7 Å off its site.", "The following capture's numbers are only for information, and aren't settled, since one of its two states is never stable. At a charge of 0 the defect can capture an electron from the conduction-band bottom, which frees 2.29 eV. The atoms then move, by 5.3 amu^½ Å in mass-weighted distance, and give 0.41 eV to phonons, so the emission peaks at 1.88 eV. Of that relaxation, 0.15 eV is the correction for the cell's size, mostly for the ions' polarisation beyond it. The motion and its forces are only those within the cell. By the forces that set off that motion, the phonons' mean energy is 22 meV, and so the Huang–Rhys factor is 18. That makes the band 0.23 eV wide at half its height in the cold, and 0.35 eV at 300 K. The two states' parabolas cross 2.2 eV up, which is the classical barrier to capture without light. Any error in HSE06's gap passes into these energies. This capture is at the level (0/−1), 0.43 eV above the valence-band top and 2.29 eV below the conduction-band bottom. That isn't among the levels above, since the state at a charge of 0 misses being stable by 0.07 eV where it comes nearest. In that state the hole traps itself. 58% of its orbital is on one S. The S's 2 bonds to Bi, of 2.61 Å, lengthen by 0.04 Å, and its bond to In, of 2.91 Å, lengthens by 0.59 Å. The S moves 0.37 Å relative to those neighbours.", "These further numbers aren't settled. A state at a charge of +2 isn't counted, since this method can't put a further, loosely held hole on the same footing as the trapped first one. If it is counted, then by r²SCAN+rVV10's own states, at +3, +2, +1, 0 and −1, without the trapped one, (+3/+2) lies 0.48 eV above the valence-band top, and (+2/−1) lies 0.51 eV above the valence-band top.", "The charge +2 came out stable among r²SCAN's own states, so the level that skips it may be false.", "With the Fermi level at the valence-band top, the formation energy is 3.39 eV at a charge of 0. By these runs that charge is never stable."]}, "run_times": {"this_property": ["Our DFT code, r²SCAN single point, 2 runs (20 atoms): 8 s (24 k-points) and 22 s (84 k-points) on 4 vCPUs (AMD EPYC 9R45).", "Our DFT code, r²SCAN single point with band energies, 5 runs (20 atoms): from 17 s (24 k-points, bands at 45 k-points) to 27 s (24 k-points, bands at 57 k-points) on 4 vCPUs, summing to 1.8 min.", "Our DFT code, HSE06 single point with band energies (20 atoms, 20 k-points, bands at 5 k-points): 2.4 min on 32 vCPUs (AMD EPYC).", "Our DFT code, r²SCAN DFPT Γ-point phonons, permittivity and Born charges with their ground state (20 atoms, 40 k-points, further k-points of its own for the field's response): 2.2 min on 16 vCPUs (Intel Xeon).", "pydefect, finite-size charge corrections, 26 runs: 2 to 4 s each on 4 vCPUs, summing to 63 s.", "Its runs, timed or not, include those on the perfect crystal, and any on an element, but not those behind its hull of competing phases."]}}